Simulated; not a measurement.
{"formula": "Ba5Nb4O15", "space_group": "P-3m1", "property": "relaxed structure and ground state", "method": {"name": "SCAN", "program": "VASP 6.6.1", "in_general": "The crystal is relaxed with density functional theory in VASP, a plane-wave PAW code, using SCAN, a meta-GGA functional, with spin. DFT starts from a learned potential's guess (PET-MAD or PET-OMat) where that lies near the starting structure, and from the starting structure too where the guess goes far. A few collinear magnetic orders are tried wherever a moment survives, and the relaxation keeps the starting symmetry unless such an order lowers it. All this is at 0 K, for perfectly ordered crystals, without zero-point energy, spin–orbit coupling, a Hubbard U or long-range dispersion forces. VASP gives the energies, forces and stresses, and our own optimiser moves the atoms and the cell, with the stress corrected for the finite cutoff."}, "values": {"volume_Å3_per_atom": 14.34, "density_g_per_cm3": 6.26, "formation_energy_eV_per_atom": -3.239, "band_gap_eV": 3.2, "least_direct_gap_eV": 3.22, "magnetic_order": "none"}, "structure": {"cell": {"a": 5.804, "c": 11.794}, "sites": [["Ba", "1a", 0, 0, 0], ["Ba", "2d", "1/3", "2/3", 0.2085], ["Ba", "2d", "1/3", "2/3", 0.571], ["Nb", "2c", 0, 0, 0.3171], ["Nb", "2d", "1/3", "2/3", 0.8947], ["O", "3e", 0.5, 0, 0], ["O", "6i", 0.1634, 0.8366, 0.3872], ["O", "6i", 0.1696, 0.8304, 0.8081]], "relaxed_in": "SCAN", "starting_structure": "a measured one from the Crystallography Open Database", "before_relaxation": {"space_group": "P-3m1", "cell": {"a": 5.795, "c": 11.788}, "sites": [["Ba", "1a", 0, 0, 0], ["Ba", "2d", "1/3", "2/3", 0.2086], ["Ba", "2d", "1/3", "2/3", 0.5728], ["Nb", "2c", 0, 0, 0.3187], ["Nb", "2d", "1/3", "2/3", 0.8959], ["O", "3e", 0.5, 0, 0], ["O", "6i", 0.163, 0.837, 0.3858], ["O", "6i", 0.1707, 0.8293, 0.8065]]}}, "measured": ["Measured at 298 K: a = 5.795 Å and c = 11.788 Å (Hojamberdiev et al., Dalton Transactions, 2016; COD 7039788). The relaxed volume is 0.4% larger. In the measured cell, the relaxed fractional coordinates put every atom within 0.03 Å of its measured place."], "notes_on_the_results": {"notes": ["Relaxed Ba₅Nb₄O₁₅: space group P-3m1, 24 atoms in the primitive cell, 14.34 Å³ per atom, 6.26 g/cm³", "Neighbours: Ba1 and Ba2 have 12 O at 2.71 to 2.98 Å [BaO₁₂ cuboctahedron]. Ba3 has 12 O (3 at 2.76, 6 at 2.94 and 3 at 3.24 Å) [BaO₁₂ anticuboctahedron]. Nb1 has 6 O (3 at 1.84 and 3 at 2.26 Å) [NbO₆ octahedron, uneven bonds, angles 82 to 101°]. Nb2 has 6 O (3 at 1.94 and 3 at 2.09 Å) [NbO₆ octahedron, angles 88 to 95°]. O1 has 2 Nb at 2.09 Å (180° apart) and 4 Ba (2 at 2.90 and 2 at 2.98 Å). O2 has 1 Nb at 1.84 Å and 4 Ba (1 at 2.71, 1 at 2.76 and 2 at 2.94 Å). O3 has 2 Nb at 1.94 and 2.26 Å (171° apart) and 4 Ba (1 at 2.83, 2 at 2.91 and 1 at 3.24 Å). The shortest Ba–Nb distance is 3.57 Å and Ba–Ba 3.75 Å.", "Formation energy: −3.239 eV per atom, from bcc Ba (space group Im-3m), bcc Nb (space group Im-3m) and O₂ molecules.", "Magnetism: no moments survive from a start with parallel spins.", "Band gap (SCAN): 3.20 eV, indirect, from A to Γ. At their nearest, the two edges' k-points lie 0.27 Å⁻¹ apart. The least direct gap is 3.22 eV, at Γ."]}, "run_times": {"this_calculation": ["VASP, SCAN single point (24 atoms, 36 k-points, spin-polarised, light settings): 45 min on 4 vCPUs (Intel Xeon).", "VASP, SCAN single point (24 atoms, 75 k-points): 3.8 min on 16 vCPUs (AMD EPYC).", "The learned potential PET-OMat, finite-difference Hessian to precondition DFT's relaxation (24 atoms): 14 s on 4 vCPUs (AMD EPYC).", "VASP, SCAN relaxation (24 atoms, 36 k-points, 4 steps): 6.8 min on 16 vCPUs (AMD EPYC).", "VASP, SCAN single point with band energies (24 atoms, 36 k-points, bands at 71 k-points): 11 min on 16 vCPUs (AMD EPYC).", "Together these used 8.8 vCPU-hours."]}}